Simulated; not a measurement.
{"fragment": "SiBr3I", "formula": "SiBr3I", "face": "C54-TiSi₂(131)", "about": "Part of a network of reactions for the thermal atomic layer deposition of TiSi2 on itself. The slab was cut from the crystal at rev-vdW-DF2's lattice (a = 4.805, b = 8.267, c = 8.541 Å), and is 7.5 Å thick, with its lowest 50% of atoms held and Si and Ti outermost. In rev-vdW-DF2 its surface energy is 10% above that of the lowest face that was tried, (111), at chemical potentials midway between those of the film's equilibria with its two neighbouring solids. In rev-vdW-DF2's tests of this slab with Cl, CO and an adatom, a finer k-mesh than the energies' moved an energy of adsorption by up to 0.01 eV (0.8%), a wider cell (where the site was the same) by 0.008 eV (0.5%), and more held layers by 0.01 eV (0.7%), where the percentages are of those energies' mean size. By rev-vdW-DF2's static energies this ending would take up more Si even at the film's Si-poor limit, so a lone fragment here binds to a face that would probably be partly covered. The film is taken to be this form of the crystal, though it may grow in another, or be amorphous.", "method": "Plane-wave PAW DFT. rev-vdW-DF2 made the structures and vibrations, from starts that learned potentials proposed, and r²SCAN+rVV10, optB88-vdW and RPBE are single points on those structures. optB88-vdW is close kin to rev-vdW-DF2, so their agreement shows little, and RPBE has no dispersion, so it binds large fragments too weakly. A star marks what is adsorbed. Each fragment is alone in its cell on a clean face, where a film that grows is crowded and rough. Energies are electronic, with no zero-point energy unless they say so. The slab is Ti24Si48, with its lowest 36 atoms held, in a cell of 1.11 nm² by 25 Å, with a dipole correction. Its k-mesh is 2×2 shifted for structures and 3×3 shifted for energies, which are extrapolated from a Gaussian smearing of 0.2 eV. Each energy had a search for lower electronic states. rev-vdW-DF2's also tested for a magnet, and the other methods have spin only where it found one. Free molecules and solids were relaxed in rev-vdW-DF2 too, in cells and meshes of their own, and each method has one cutoff for them and the slab. Atoms count as bonded within 1.22 times the sum of their covalent radii plus 0.1 Å, and hollows of different stacking aren't told apart. Wavenumbers are with the slab held still, so by the reduced mass the stretch of a bond to one of its atoms is too low, by up to about half where that atom is much the lighter.", "search": "The learned potential PET-MAD relaxed 112 starts, which were made by bringing the free molecule down onto the face, and as that could put its centre on the slab, 72 more that were docked. It then tried 96 changes to the lowest. Another learned potential relaxed 144 more starts. DFT relaxed 5 of the proposed structures.", "known_errors": ["Against 9 binding energies of H, O and small molecules on Ru, Rh and Ir, derived from measurements, the mean absolute error was 0.33 eV (29% of the mean size) in rev-vdW-DF2, 0.49 (43%) in r²SCAN+rVV10, 0.33 (29%) in optB88-vdW and 0.29 (25%) in RPBE. In rev-vdW-DF2, all of them were too strong. RPBE's error is mostly that of NH₃ and two alkanes, which it binds too weakly or not at all. In rev-vdW-DF2, 7 differences between them of over 0.2 eV (0.61 on average) were 25% off, and 100% had the right sign. So rev-vdW-DF2 missed our pass mark (0.2 eV and 25%, with differences under 50% off and 85% right in sign). Trends between faces are barely tested. No measured case had a halogen, a precursor or a large ligand, or was on Mo or a compound.", "A random 75 early fragments were searched again, about three times as hard and from another seed. In rev-vdW-DF2 that found a state over 0.1 eV lower (3% of a mean formation energy) in 6 of them, by at most 0.8 eV. The larger ones among them had had about 50 to 65 starts on PET-MAD, where later ones have 112."], "first_starts_that_became_something_else_on_PET-MAD": {"SiBr3* + I*": 36, "SiBr* + 2 Br* + I*": 21, "SiBr2I* + Br*": 19, "SiBrI* + 2 Br*": 5, "others": 4}, "adsorption_energy_eV": {"reaction": "SiBr3I(g) → SiBr3I*", "rev-vdW-DF2": -2.51, "r²SCAN+rVV10": -2.4, "optB88-vdW": -2.59, "RPBE": -1.03, "range": "1.56 eV, 73% of their mean size (0.19 eV without RPBE)", "signs": "agree"}, "formation_energy_eV": {"reaction": "3 HBr(g) + SiH4(g) + HI(g) → SiBr3I* + 4 H2(g)", "rev-vdW-DF2": -5.41, "r²SCAN+rVV10": -5.42, "optB88-vdW": -5.58, "RPBE": -3.58, "range": "2.00 eV, 40% of their mean size (0.17 eV without RPBE)", "signs": "agree"}, "desorption": {"about": "Whole, by detailed balance with an ideal gas, assuming that every collision sticks with no barrier, on 15 sites a nm². It may react sooner. The adsorbate's atoms vibrate harmonically on a rigid slab, with imaginary modes and those under 50 cm⁻¹ raised to that, which understates the entropy of what is loosely bound.", "°C": [200, 300, 400], "rev-vdW-DF2_zero_point_change_on_adsorbing_eV": -0.01, "free_energy_of_adsorption_at_10_Pa_eV": {"rev-vdW-DF2": [-1.21, -0.95, -0.7], "r²SCAN+rVV10": [-1.1, -0.84, -0.59], "optB88-vdW": [-1.29, -1.03, -0.78], "RPBE": [0.27, 0.53, 0.78]}, "log10_rate_constant_per_s": {"rev-vdW-DF2": [-9.3, -4.8, -1.7], "r²SCAN+rVV10": [-8.1, -3.8, -0.9], "optB88-vdW": [-10.1, -5.5, -2.3], "RPBE": [6.5, 8.2, 9.4], "range": [16.6, 13.7, 11.7], "range_without_RPBE": [2.0, 1.7, 1.4]}}, "in_rev-vdW-DF2": {"bonded": "Si to 1 Ti; Br to 1 Ti; I to 2 Ti", "bonds_to_the_slab_Å": {"Si2–Ti(s)": [2.66], "Br3–Ti(s)": [2.68], "I5–Ti(s)": [2.76, 2.99]}, "own_bonds_Å": {"Br1–Si2": 2.27, "Si2–Br3": 2.52, "Si2–Br4": 2.28, "Si2–I5": 3.12}, "bader_charge_e": -1.01, "bader_charges_e": {"Br1": -0.63, "Si2": 1.24, "Br3": -0.55, "Br4": -0.63, "I5": -0.44}, "work_function_eV": {"clean": 4.38, "with_it": 5.21}, "d_band_centre_of_the_bonded_atoms_when_clean_eV": 1.04, "largest_move_of_a_slab_atom_Å": 0.21, "wavenumbers_cm-1": "17 29 38 48 58 65 74 86 90 104 122 141 196 383 387", "poses_and_their_eV_above_it_on_the_structures_mesh": [["Si to 1 Ti; Br to 1 Ti; I to 2 Ti", 0.0], ["Br to 1 Ti; Si to 1 Ti; I to 2 Ti", 0.0]], "structure_Å": "Br1 0.00 0.00 3.65; Si2 0.55 -1.85 2.45; Br3 -1.71 -2.95 2.42; Br4 1.46 -3.32 3.92; I5 3.48 -0.80 2.17; Ti(s) -0.53 -2.39 0.08; Ti(s) 4.03 -2.03 -0.50; Ti(s) 3.16 0.85 -0.02"}, "doubts": ["Some of these results are doubtful; see the notes after them."], "notes_on_the_results": {"doubts": ["In DFT 3 of its 5 starts didn't stay whole, and the lowest of those became SiBr2* + Br* + I*, so this minimum may be a high and short-lived one, whose energy is no guide to how strongly the face binds it."]}, "run_times": ["a search for a fragment's poses with the learned potential PET-MAD (77 atoms): 908 s on 16 vCPUs (Intel Xeon).", "relaxations with a learned potential, and not DFT (77 atoms): 26 s on one shared H100.", "rev-vdW-DF2 relaxation of a slab, 6 runs (72 to 77 atoms): 31 to 583 s each on 16 vCPUs (AMD EPYC, Intel Xeon).", "rev-vdW-DF2 single point on a slab, with a search for lower electronic states, 3 runs (72 to 77 atoms): 14 to 344 s each on 16 vCPUs (AMD EPYC).", "r²SCAN+rVV10 single point on a slab, with a search for lower electronic states, 2 runs (72 to 77 atoms): 86 to 104 s each on 16 vCPUs (AMD EPYC).", "optB88-vdW single point on a slab, with a search for lower electronic states, 2 runs (72 to 77 atoms): 28 to 31 s each on 16 vCPUs (AMD EPYC).", "RPBE single point on a slab, with a search for lower electronic states, 2 runs (72 to 77 atoms): 40 to 94 s each on 16 vCPUs (Intel Xeon).", "rev-vdW-DF2 force constants of an adsorbate by finite differences in the DFT code (77 atoms): 253 s on 16 vCPUs (AMD EPYC)."]}